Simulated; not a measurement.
{"series": "Metals through monolayer 1H-WS₂ with one S vacancy in the upper face", "what_changes": "the metal", "about": "These values are gathered from the members' own records, and the series may have further members that aren't given here. A pair of members is compared in the methods that have both. The methods disagree on it if two put it in opposite orders, each by more than any stated margin, and it's otherwise too close to tell if one is within that margin. Signs are counted likewise. A percentage is null where the mean size is within the margin. Agreement between methods doesn't show that they're right.", "quantities": [{"quantity": "the barrier for one neutral atom to pass through, from where it lands on the upper face (0 where it falls into the opening; a low one can hide a deep trap, as it leaves out the energy to get away), in eV", "methods_and_checks": ["Plane-wave PAW DFT in our DFT code, on a neutral, free-standing sheet. r²SCAN+rVV10 (in TaS₂ and NbS₂, rev-vdW-DF2) relaxed the minima and paths, which the learned potential PET-MAD-S 1.6 proposed, and the other functionals are single points at its structures. The barriers are unchecked, as we found no measured one for a metal's passage through a known opening. Against related measurements, mostly on supported sheets or bulk crystals, r²SCAN+rVV10 missed two of our marks. Taking a top under the free atom's energy plus 0.3 eV as passable, it gave 4 of 5 reported outcomes (3 of them inferred with DFT's help), but not the only one that was blocked, Au at bilayer silica. For K on graphene it gave a binding 46% (0.46 eV) stronger, and a height just over 7% lower, than those on graphite, against marks of 25% and 7%. It met our marks on 6 bond lengths in graphene's holes (1.2% off on average; 4 are EXAFS fits of N-doped carbon powders) and on adatoms' sites and magnetism (5 of 6 right, but not Co's site). The search can miss a lower path or minimum. A second one, with other random starts and twice the effort, moved 5 of 58 random cases' barriers by over 0.1 eV: one down by 0.4 eV (53%), and four up by 8 to 14%. Another learned potential led DFT to a barrier over 0.1 eV lower in 2 of 27 (by 4 to 5%), and to such a deeper minimum in 1 of 28 (by 7% of its binding). Cells about twice as large moved 10 barriers by 0.05 eV on average (1.5% of their mean, but 45% of the smallest), and their binding energies by up to 7%, though the cases that depend most on the k-mesh weren't among them. In 4 cases VASP, on the same structures, differed by up to 0.02 eV in the barrier (at most 8%) and up to 0.13 eV in the binding energy (29% of that one)."], "members": [{"member": "Li", "note": "The path crosses the sheet about 3.6 Å from the defect's middle, and so beside the opening.", "r²SCAN+rVV10": 5.38, "HSE06+rVV10": 5.34, "rev-vdW-DF2": 5.33, "RPBE": 5.42}, {"member": "Na", "r²SCAN+rVV10": 8.64, "HSE06+rVV10": 8.63, "rev-vdW-DF2": 8.49, "RPBE": 8.76}, {"member": "Al", "note": "In r²SCAN+rVV10 the cell's moment is 3 μB at the upper landing and 1 at the top, so the barrier assumes that the spin changes freely on the way.", "r²SCAN+rVV10": 4.89, "HSE06+rVV10": 4.93, "rev-vdW-DF2": 4.88, "RPBE": 4.97}, {"member": "K", "r²SCAN+rVV10": 11.18, "HSE06+rVV10": 11.08, "rev-vdW-DF2": 10.85, "RPBE": 11.39}, {"member": "Ca", "note": "In r²SCAN+rVV10 the cell's moment is 2 μB at the upper landing and 0 at the top, so the barrier assumes that the spin changes freely on the way.", "r²SCAN+rVV10": 8.76, "HSE06+rVV10": 8.72, "rev-vdW-DF2": 8.4, "RPBE": 8.83}, {"member": "Sc", "r²SCAN+rVV10": 6.38, "HSE06+rVV10": 6.23, "rev-vdW-DF2": 6.35, "RPBE": 6.59}, {"member": "Ti", "r²SCAN+rVV10": 4.94, "HSE06+rVV10": 5.2, "rev-vdW-DF2": 4.7, "RPBE": 4.86}, {"member": "V", "note": "On the way from below the atom meets a trap, out of which it has to climb about 2.9 eV in r²SCAN+rVV10, more than the barrier from that side.", "r²SCAN+rVV10": 4.37, "HSE06+rVV10": 4.69, "rev-vdW-DF2": 4.04, "RPBE": 4.41}, {"member": "Cr", "note": "In r²SCAN+rVV10 the cell's moment is 4 μB at the upper landing and 0 at the top, so the barrier assumes that the spin changes freely on the way.", "r²SCAN+rVV10": 4.58, "HSE06+rVV10": 5.44, "rev-vdW-DF2": 3.74, "RPBE": 4.29}, {"member": "Mn", "note": "In r²SCAN+rVV10 the cell's moment is 3 μB at the upper landing and 1 at the top, so the barrier assumes that the spin changes freely on the way.", "r²SCAN+rVV10": 5.47, "HSE06+rVV10": 6.33, "rev-vdW-DF2": 4.62, "RPBE": 5.0}, {"member": "Fe", "r²SCAN+rVV10": 4.18, "HSE06+rVV10": 4.86, "rev-vdW-DF2": 3.78, "RPBE": 4.2}, {"member": "Co", "r²SCAN+rVV10": 4.16, "HSE06+rVV10": 4.87, "rev-vdW-DF2": 3.8, "RPBE": 4.2}, {"member": "Ni", "r²SCAN+rVV10": 4.75, "HSE06+rVV10": 5.04, "rev-vdW-DF2": 4.8, "RPBE": 5.1}, {"member": "Cu", "r²SCAN+rVV10": 5.57, "HSE06+rVV10": 5.76, "rev-vdW-DF2": 5.62, "RPBE": 5.84}, {"member": "Zn", "r²SCAN+rVV10": 5.6, "HSE06+rVV10": 5.84, "rev-vdW-DF2": 5.62, "RPBE": 5.6}, {"member": "Ga", "r²SCAN+rVV10": 5.59, "HSE06+rVV10": 5.75, "rev-vdW-DF2": 5.86, "RPBE": 6.0}, {"member": "Sr", "note": "In r²SCAN+rVV10 the cell's moment is 2 μB at the upper landing and 0 at the top, so the barrier assumes that the spin changes freely on the way.", "r²SCAN+rVV10": 10.35, "HSE06+rVV10": 10.15, "rev-vdW-DF2": 9.92, "RPBE": 10.4}, {"member": "Y", "r²SCAN+rVV10": 8.06, "HSE06+rVV10": 7.85, "rev-vdW-DF2": 7.94, "RPBE": 8.23}, {"member": "Zr", "r²SCAN+rVV10": 7.06, "HSE06+rVV10": 6.92, "rev-vdW-DF2": 7.05, "RPBE": 7.17}, {"member": "Nb", "note": "On the way from below the atom meets a trap, out of which it has to climb about 3.0 eV in r²SCAN+rVV10, more than the barrier from that side.", "r²SCAN+rVV10": 4.73, "HSE06+rVV10": 4.96, "rev-vdW-DF2": 4.34, "RPBE": 4.32}, {"member": "Mo", "note": "On the way from below the atom meets a trap, out of which it has to climb about 3.7 eV in r²SCAN+rVV10, more than the barrier from that side. In r²SCAN+rVV10 the cell's moment is 2 μB at the upper landing and 0 at the top, so the barrier assumes that the spin changes freely on the way.", "r²SCAN+rVV10": 4.87, "HSE06+rVV10": 4.95, "rev-vdW-DF2": 4.58, "RPBE": 5.0}, {"member": "Ru", "r²SCAN+rVV10": 5.05, "HSE06+rVV10": 5.25, "rev-vdW-DF2": 4.66, "RPBE": 4.95}, {"member": "Rh", "r²SCAN+rVV10": 5.66, "HSE06+rVV10": 5.93, "rev-vdW-DF2": 5.45, "RPBE": 5.74}, {"member": "Ag", "r²SCAN+rVV10": 6.98, "HSE06+rVV10": 7.17, "rev-vdW-DF2": 6.83, "RPBE": 7.06}, {"member": "Cd", "note": "In r²SCAN+rVV10 the cell's moment is 2 μB at the upper landing and 0 at the top, so the barrier assumes that the spin changes freely on the way.", "r²SCAN+rVV10": 6.84, "HSE06+rVV10": 6.76, "rev-vdW-DF2": 6.71, "RPBE": 6.89}, {"member": "Sn", "note": "In r²SCAN+rVV10 the cell's moment is 2 μB at the upper landing and 0 at the top, so the barrier assumes that the spin changes freely on the way.", "r²SCAN+rVV10": 8.17, "HSE06+rVV10": 8.16, "rev-vdW-DF2": 8.05, "RPBE": 8.12}, {"member": "Sb", "r²SCAN+rVV10": 7.96, "HSE06+rVV10": 7.93, "rev-vdW-DF2": 7.91, "RPBE": 7.88}, {"member": "Cs", "r²SCAN+rVV10": 13.47, "HSE06+rVV10": 12.93, "rev-vdW-DF2": 13.05, "RPBE": 13.69}, {"member": "Hf", "r²SCAN+rVV10": 6.38, "HSE06+rVV10": 6.33, "rev-vdW-DF2": 6.41, "RPBE": 6.59}, {"member": "Ta", "note": "On the way from below the atom meets a trap, out of which it has to climb about 3.1 eV in r²SCAN+rVV10, more than the barrier from that side.", "r²SCAN+rVV10": 4.16, "HSE06+rVV10": 4.36, "rev-vdW-DF2": 3.92, "RPBE": 3.85}, {"member": "W", "note": "On the way from below the atom meets a trap, out of which it has to climb about 4.0 eV in r²SCAN+rVV10, more than the barrier from that side. In r²SCAN+rVV10 the cell's moment is 2 μB at the upper landing and 0 at the top, so the barrier assumes that the spin changes freely on the way.", "r²SCAN+rVV10": 4.12, "HSE06+rVV10": 4.08, "rev-vdW-DF2": 3.99, "RPBE": 4.33}, {"member": "Re", "note": "On the way from below the atom meets a trap, out of which it has to climb about 2.9 eV in r²SCAN+rVV10, more than the barrier from that side.", "r²SCAN+rVV10": 4.32, "HSE06+rVV10": 4.46, "rev-vdW-DF2": 4.22, "RPBE": 4.03}, {"member": "Ir", "note": "On the way from below the atom meets a trap, out of which it has to climb about 2.4 eV in r²SCAN+rVV10, more than the barrier from that side.", "r²SCAN+rVV10": 4.88, "HSE06+rVV10": 5.22, "rev-vdW-DF2": 4.79, "RPBE": 4.99}, {"member": "Au", "r²SCAN+rVV10": 6.64, "HSE06+rVV10": 6.64, "rev-vdW-DF2": 6.59, "RPBE": 6.85}, {"member": "Pb", "note": "In r²SCAN+rVV10 the cell's moment is 2 μB at the upper landing and 0 at the top, so the barrier assumes that the spin changes freely on the way.", "r²SCAN+rVV10": 8.79, "HSE06+rVV10": 8.66, "rev-vdW-DF2": 8.51, "RPBE": 8.64}, {"member": "Bi", "r²SCAN+rVV10": 9.47, "HSE06+rVV10": 9.33, "rev-vdW-DF2": 9.24, "RPBE": 9.36}], "agreement": {"margin": 0.1, "all methods": {"on_each_member's_sign": {"agree": 36, "disagree": 0}, "on_each_pair's_order": {"agree": 548, "disagree": 46, "too_close_to_tell": 36}}, "HSE06+rVV10 against r²SCAN+rVV10": {"on_each_member's_sign": {"agree": 36, "disagree": 0}, "on_each_pair's_order": {"agree": 571, "disagree": 15, "too_close_to_tell": 44}, "mean_difference": 0.121, "mean_absolute_difference_as_percent_of_the_mean_size": 3.5, "mean_absolute_difference_in_changes_between_members_as_percent_of_their_mean_size": 13.4}, "rev-vdW-DF2 against r²SCAN+rVV10": {"on_each_member's_sign": {"agree": 36, "disagree": 0}, "on_each_pair's_order": {"agree": 580, "disagree": 11, "too_close_to_tell": 39}, "mean_difference": -0.204, "mean_absolute_difference_as_percent_of_the_mean_size": 3.5, "mean_absolute_difference_in_changes_between_members_as_percent_of_their_mean_size": 10.2}, "RPBE against r²SCAN+rVV10": {"on_each_member's_sign": {"agree": 36, "disagree": 0}, "on_each_pair's_order": {"agree": 575, "disagree": 10, "too_close_to_tell": 45}, "mean_difference": 0.0319, "mean_absolute_difference_as_percent_of_the_mean_size": 2.5, "mean_absolute_difference_in_changes_between_members_as_percent_of_their_mean_size": 9.3}}}, {"quantity": "the atom's binding energy in the deepest minimum that was found at the opening with the sheet's atoms in their places, from the free atom (positive where it binds), in eV", "methods_and_checks": ["Plane-wave PAW DFT in our DFT code, on a neutral, free-standing sheet. r²SCAN+rVV10 (in TaS₂ and NbS₂, rev-vdW-DF2) relaxed the minima and paths, which the learned potential PET-MAD-S 1.6 proposed, and the other functionals are single points at its structures. The barriers are unchecked, as we found no measured one for a metal's passage through a known opening. Against related measurements, mostly on supported sheets or bulk crystals, r²SCAN+rVV10 missed two of our marks. Taking a top under the free atom's energy plus 0.3 eV as passable, it gave 4 of 5 reported outcomes (3 of them inferred with DFT's help), but not the only one that was blocked, Au at bilayer silica. For K on graphene it gave a binding 46% (0.46 eV) stronger, and a height just over 7% lower, than those on graphite, against marks of 25% and 7%. It met our marks on 6 bond lengths in graphene's holes (1.2% off on average; 4 are EXAFS fits of N-doped carbon powders) and on adatoms' sites and magnetism (5 of 6 right, but not Co's site). The search can miss a lower path or minimum. A second one, with other random starts and twice the effort, moved 5 of 58 random cases' barriers by over 0.1 eV: one down by 0.4 eV (53%), and four up by 8 to 14%. Another learned potential led DFT to a barrier over 0.1 eV lower in 2 of 27 (by 4 to 5%), and to such a deeper minimum in 1 of 28 (by 7% of its binding). Cells about twice as large moved 10 barriers by 0.05 eV on average (1.5% of their mean, but 45% of the smallest), and their binding energies by up to 7%, though the cases that depend most on the k-mesh weren't among them. In 4 cases VASP, on the same structures, differed by up to 0.02 eV in the barrier (at most 8%) and up to 0.13 eV in the binding energy (29% of that one)."], "members": [{"member": "Li", "note": "The path crosses the sheet about 3.6 Å from the defect's middle, and so beside the opening.", "r²SCAN+rVV10": 2.44, "HSE06+rVV10": 2.51, "rev-vdW-DF2": 2.26, "RPBE": 2.01}, {"member": "Na", "r²SCAN+rVV10": 2.19, "HSE06+rVV10": 2.21, "rev-vdW-DF2": 1.88, "RPBE": 1.63}, {"member": "Al", "r²SCAN+rVV10": 2.6, "HSE06+rVV10": 2.8, "rev-vdW-DF2": 2.21, "RPBE": 1.73}, {"member": "K", "r²SCAN+rVV10": 2.65, "HSE06+rVV10": 2.65, "rev-vdW-DF2": 2.31, "RPBE": 1.91}, {"member": "Ca", "r²SCAN+rVV10": 3.66, "HSE06+rVV10": 3.51, "rev-vdW-DF2": 3.07, "RPBE": 2.53}, {"member": "Sc", "r²SCAN+rVV10": 4.94, "HSE06+rVV10": 4.8, "rev-vdW-DF2": 4.73, "RPBE": 4.03}, {"member": "Ti", "r²SCAN+rVV10": 4.84, "HSE06+rVV10": 4.75, "rev-vdW-DF2": 5.21, "RPBE": 4.42}, {"member": "V", "r²SCAN+rVV10": 3.84, "HSE06+rVV10": 3.64, "rev-vdW-DF2": 4.09, "RPBE": 3.34}, {"member": "Cr", "r²SCAN+rVV10": 2.68, "HSE06+rVV10": 2.7, "rev-vdW-DF2": 2.7, "RPBE": 2.08}, {"member": "Mn", "r²SCAN+rVV10": 3.22, "HSE06+rVV10": 2.91, "rev-vdW-DF2": 3.19, "RPBE": 2.59}, {"member": "Fe", "r²SCAN+rVV10": 3.63, "HSE06+rVV10": 3.09, "rev-vdW-DF2": 3.67, "RPBE": 2.94}, {"member": "Co", "r²SCAN+rVV10": 3.69, "HSE06+rVV10": 3.13, "rev-vdW-DF2": 3.88, "RPBE": 3.06}, {"member": "Ni", "r²SCAN+rVV10": 4.25, "HSE06+rVV10": 3.53, "rev-vdW-DF2": 4.43, "RPBE": 3.58}, {"member": "Cu", "r²SCAN+rVV10": 3.11, "HSE06+rVV10": 2.84, "rev-vdW-DF2": 2.68, "RPBE": 2.03}, {"member": "Zn", "r²SCAN+rVV10": 0.61, "HSE06+rVV10": 0.77, "rev-vdW-DF2": 0.05, "RPBE": -0.51}, {"member": "Ga", "r²SCAN+rVV10": 2.28, "HSE06+rVV10": 2.45, "rev-vdW-DF2": 2.19, "RPBE": 1.59}, {"member": "Sr", "r²SCAN+rVV10": 3.79, "HSE06+rVV10": 3.73, "rev-vdW-DF2": 3.12, "RPBE": 2.52}, {"member": "Y", "r²SCAN+rVV10": 5.47, "HSE06+rVV10": 5.66, "rev-vdW-DF2": 5.18, "RPBE": 4.37}, {"member": "Zr", "r²SCAN+rVV10": 6.29, "HSE06+rVV10": 6.73, "rev-vdW-DF2": 6.51, "RPBE": 5.54}, {"member": "Nb", "r²SCAN+rVV10": 5.26, "HSE06+rVV10": 5.48, "rev-vdW-DF2": 5.61, "RPBE": 4.56}, {"member": "Mo", "r²SCAN+rVV10": 3.53, "HSE06+rVV10": 3.72, "rev-vdW-DF2": 4.08, "RPBE": 2.98}, {"member": "Ru", "r²SCAN+rVV10": 4.87, "HSE06+rVV10": 4.7, "rev-vdW-DF2": 4.98, "RPBE": 3.93}, {"member": "Rh", "r²SCAN+rVV10": 4.77, "HSE06+rVV10": 4.58, "rev-vdW-DF2": 5.01, "RPBE": 3.91}, {"member": "Ag", "r²SCAN+rVV10": 2.35, "HSE06+rVV10": 2.35, "rev-vdW-DF2": 1.99, "RPBE": 1.17}, {"member": "Cd", "r²SCAN+rVV10": 0.33, "HSE06+rVV10": 0.4, "rev-vdW-DF2": -0.18, "RPBE": -0.8}, {"member": "Sn", "r²SCAN+rVV10": 3.09, "HSE06+rVV10": 3.39, "rev-vdW-DF2": 2.99, "RPBE": 2.13}, {"member": "Sb", "r²SCAN+rVV10": 3.0, "HSE06+rVV10": 3.42, "rev-vdW-DF2": 3.11, "RPBE": 2.07}, {"member": "Cs", "r²SCAN+rVV10": 2.92, "HSE06+rVV10": 2.95, "rev-vdW-DF2": 2.56, "RPBE": 2.02}, {"member": "Hf", "r²SCAN+rVV10": 6.4, "HSE06+rVV10": 6.59, "rev-vdW-DF2": 6.14, "RPBE": 5.24}, {"member": "Ta", "r²SCAN+rVV10": 5.96, "HSE06+rVV10": 6.07, "rev-vdW-DF2": 5.86, "RPBE": 4.91}, {"member": "W", "r²SCAN+rVV10": 4.52, "HSE06+rVV10": 4.7, "rev-vdW-DF2": 4.91, "RPBE": 3.73}, {"member": "Re", "r²SCAN+rVV10": 4.67, "HSE06+rVV10": 4.6, "rev-vdW-DF2": 4.53, "RPBE": 3.52}, {"member": "Ir", "r²SCAN+rVV10": 5.54, "HSE06+rVV10": 5.52, "rev-vdW-DF2": 5.7, "RPBE": 4.47}, {"member": "Au", "r²SCAN+rVV10": 2.97, "HSE06+rVV10": 2.93, "rev-vdW-DF2": 2.62, "RPBE": 1.58}, {"member": "Pb", "r²SCAN+rVV10": 2.96, "HSE06+rVV10": 3.28, "rev-vdW-DF2": 2.88, "RPBE": 1.98}, {"member": "Bi", "r²SCAN+rVV10": 2.62, "HSE06+rVV10": 3.12, "rev-vdW-DF2": 2.81, "RPBE": 1.73}], "agreement": {"margin": 0.1, "all methods": {"on_each_member's_sign": {"agree": 34, "disagree": 2}, "on_each_pair's_order": {"agree": 523, "disagree": 45, "too_close_to_tell": 62}}, "HSE06+rVV10 against r²SCAN+rVV10": {"on_each_member's_sign": {"agree": 36, "disagree": 0}, "on_each_pair's_order": {"agree": 559, "disagree": 23, "too_close_to_tell": 48}, "mean_difference": 0.0075, "mean_absolute_difference_as_percent_of_the_mean_size": 5.6, "mean_absolute_difference_in_changes_between_members_as_percent_of_their_mean_size": 18.6}, "rev-vdW-DF2 against r²SCAN+rVV10": {"on_each_member's_sign": {"agree": 34, "disagree": 1, "too_close_to_tell": 1}, "on_each_pair's_order": {"agree": 564, "disagree": 16, "too_close_to_tell": 50}, "mean_difference": -0.0828, "mean_absolute_difference_as_percent_of_the_mean_size": 7.4, "mean_absolute_difference_in_changes_between_members_as_percent_of_their_mean_size": 22.3}, "RPBE against r²SCAN+rVV10": {"on_each_member's_sign": {"agree": 34, "disagree": 2}, "on_each_pair's_order": {"agree": 559, "disagree": 14, "too_close_to_tell": 57}, "mean_difference": -0.873, "mean_absolute_difference_as_percent_of_the_mean_size": 23.8, "mean_absolute_difference_in_changes_between_members_as_percent_of_their_mean_size": 17.9}}}]}